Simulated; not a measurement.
{"formula": "Y4O4Se3", "space_group": "Amm2", "property": "piezoelectric response", "method": {"name": "r²SCAN, from the Berry phases and stresses of strained cells, the Born charges and the vibrations at Γ, at 0 K", "program": "dft", "known_error": "In our tests of r²SCAN on three crystals like wurtzite, d₃₃ was 2 to 20% from the measured one, and a soft crystal's coefficients, or those whose electrons' and atoms' parts largely cancel, can be much further off."}, "notes": ["The coefficients are the independent ones of one domain, in Voigt's notation, with x along a and y in the plane of a and b. e is for a held strain, and d for a free crystal. Both change sign in the inverted crystal.", "The remaining notes are on the crystal's structure and ground state.", "The gap in r²SCAN is typically 20 to 30% too narrow, by our tests."], "caution": "Some of these results are doubtful; see the notes after them.", "values": {"largest_longitudinal_e_C_per_m2": 1.0, "largest_longitudinal_d_pC_per_N": null, "largest_shear_d_pC_per_N": null, "size_of_hydrostatic_d_pC_per_N": 0.3, "largest_longitudinal_g_mV_m_per_N": 179, "largest_thickness_coupling_k2_percent": 3.0, "largest_shear_thickness_coupling_k2_percent": 36.6, "largest_clamped_film_e31f_C_per_m2": 2.72, "largest_harvesting_figure_GPa": null, "e_C_per_m2": {"e15": 1.24, "e24": -0.13, "e31": 0.1, "e32": -0.06, "e33": 0.02}, "d_pC_per_N": null, "elastic_constants_GPa": {"C11": 199, "C12": 52.2, "C13": 48.3, "C22": 205, "C23": 61.0, "C33": 146, "C44": 49.1, "C55": 7.6, "C66": 61.4}}, "structure": {"cell": {"a": 8.306, "b": 3.843, "c": 12.414}, "sites": [["Y", "2a", 0, 0, 0], ["Y", "2b", 0.5, 0, 0.016], ["Y", "4c", 0.2378, 0, 0.676], ["O", "2a", 0, 0, 0.5861], ["O", "2b", 0.5, 0, 0.6126], ["O", "4c", 0.2451, 0, 0.0816], ["Se", "2a", 0, 0, 0.3105], ["Se", "4c", 0.3521, 0, 0.3504]], "relaxed_in": "r²SCAN", "starting_structure": "a calculated one from the Alexandria database"}, "ground_state": {"method": "r²SCAN", "program": "dft", "energy_above_hull_meV_per_atom": 1, "magnetic_order": "none"}, "notes_on_the_results": {"notes": ["Strain coefficients, for a free crystal, as calculated but too unsure to count: d₁₅ = 163, d₂₄ = −2.7, d₃₁ = 0.6, d₃₂ = −0.5 and d₃₃ = 0.2 pC/N.", "The longitudinal e is largest in size along (x, y, z) = (0.81, 0.00, 0.58), at +1.00 C/m². Of that, +0.07 comes from the electrons with the atoms held, and +0.93 from the atoms' shifts, to which the vibration at 54 cm⁻¹ (65% Se and 29% Y, by kinetic energy) gives +1.03.", "A plate's most nearly longitudinal thickness vibration has a coupling k² of up to 3.0%, with the plate's normal along (x, y, z) = (0.68, 0.00, 0.74). Along it, the static permittivity with the cell held is 24.5, and the stiffness against stretching is 116 GPa. A shear thickness vibration's k² is up to 36.6%, with the normal along a. Its motion is along (x, y, z) = (0.00, 0.00, 1.00), with an e of 1.24 C/m² in size and a stiffness at zero field of 7.6 GPa. The static permittivity along that normal is 39.6.", "In a film that its substrate holds in the plane, the transverse coefficient e₃₁,f, which is the charge on its faces for a stretch in the plane, is up to 2.72 C/m² in size, with the film's normal along (x, y, z) = (0.97, 0.00, 0.25). With that normal, e₃₁,f is −2.72 C/m² for a stretch along (x, y, z) = (−0.25, 0.00, 0.97), against −0.97 for one across that. Of the −2.72, −0.21 comes from the electrons with the atoms held, and −2.51 from the atoms' shifts, to which the vibration at 54 cm⁻¹ (65% Se and 29% Y, by kinetic energy) gives −2.94. Its square over the permittivity is too unsure to count as a result, since a small error in the forces would change that by more than a quarter.", "The strain coefficients d are too unsure to count one by one, since together they would change by more than a quarter with C₁₁, C₂₂, … C₆₆ each 1 GPa stiffer and the vibrations stiffer by their likely error. Most of that change comes from the vibrations, the lowest of which is at 54 cm⁻¹. So stiffened, the largest longitudinal d would be 43.9 pC/N and the largest shear coefficient would be 114 pC/N. A plate's largest voltage coefficient g is less sensitive, and is 179 mV m/N in size, with the field along (x, y, z) = (0.65, 0.00, 0.76). The hydrostatic coefficient, which is the polarisation that an equal pressure on all sides gives, is less sensitive, and is 0.3 pC/N in size. For a field along the polar axis, in whichever sense gives the larger result, the least of the three principal strain coefficients is −0.5 pC/N. That is no further from zero than its error of 0.8 pC/N, so its sign isn't settled.", "Those oversensitive figures came out as follows: e₃₁,f²/ε 18.1 GPa, the largest longitudinal d 63.0 pC/N and the largest shear coefficient 163.0 pC/N."]}, "run_times": {"this_property": ["r²SCAN DFPT Γ-point phonons, permittivity and Born charges with their ground state (11 atoms, 96 k-points, 768-point k-mesh for the density and further k-points of its own for the field's response): 6.4 min on 16 vCPUs (Intel Xeon).", "r²SCAN single point with Berry-phase polarisation (11 atoms, 324 k-points): 46 s on 4 vCPUs (Intel Xeon).", "r²SCAN single point with Berry-phase polarisation, 6 runs (11 atoms, 324 k-points): 11 to 35 s each on 16 vCPUs, summing to 2.2 min.", "Together these used 2.4 vCPU-hours."]}}